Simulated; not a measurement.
{"formula": "CsYbF3", "space_group": "Pm-3m", "property": "optical response and colour of a metal", "method": {"name": "r²SCAN", "program": "dft", "known_error": "In our tests on 21 metals, its reflectance near 633 nm missed the measured one by 4 percentage points in the median, but by 19 to 28 in copper, TiN and AuAl₂, and in an earlier test by 38 in VN."}, "notes": ["The spectrum is that of independent particles, without local fields or spin–orbit coupling. The free electrons' damping isn't calculated, but taken as 0.1 eV. The transitions between bands are smeared by 0.1 eV, and their lifetimes, which would smooth peaks and dips, are left out.", "A reflectance is a flat surface's at normal incidence, and the colour is that of its mirror reflection in daylight. They and ε are means over polarisations. The film is free-standing and has that mean ε, and the sunlight is AM1.5G. The sphere is far smaller than the wavelength, and a value for a range is a mean over photon energy.", "Correlation, which makes the electrons of a narrow f band heavier, is left out, so the real plasma energies are probably lower. r²SCAN misplaces the f levels of Yb, so the transitions from or to them are unreliable.", "The remaining notes are on the crystal's structure and ground state.", "r²SCAN binds trivalent Yb too weakly, by about 0.6 eV for each Yb atom beyond its usual error, and divalent YbCl₂ by 0.4, in our tests against measurement."], "caution": "Some of these results are doubtful; see the notes after them.", "structure": {"cell": {"a": 4.591}, "sites": [["Cs", "1a", 0, 0, 0], ["Yb", "1b", 0.5, 0.5, 0.5], ["F", "3c", 0, 0.5, 0.5]], "relaxed_in": "r²SCAN", "starting_structure": "a calculated one from the Materials Project"}, "values": {"unscreened_plasma_energy_of_free_electrons_eV": null, "lowest_plasmon_eV": null, "interband_onset_eV": 1.89, "reflectance_percent": {"450 nm": 5, "550 nm": 10, "633 nm": 11, "650 nm": 11}, "permittivity_at_633_nm": {"ε1": 3.6, "ε2": 1.3}, "interband_ε2": {"0.5 eV": 0.15, "0.75 eV": 0.11, "1 eV": 0.11, "1.25 eV": 0.22, "1.5 eV": 0.19, "2 eV": 1.4, "3 eV": 0.71, "5 eV": 0.06}, "colour_CIELAB": {"L*": 38, "a*": -8, "b*": 13, "C*": 15}, "sunlight_absorbed_by_an_opaque_piece_percent": 92, "daylight_through_a_10_nm_film_percent": 84, "absorption_of_a_small_sphere_in_water_um2_per_um3": {"400 to 700 nm": 9.3, "700 to 1350 nm": 0.83}, "mean_interband_ε2_from_800_to_2500_nm": 0.15}, "ground_state": {"method": "r²SCAN", "program": "dft", "energy_above_hull_meV_per_atom": 4, "magnetic_order": "none"}, "notes_on_the_results": {"notes": ["In this method it is a semimetal, whose few free carriers depend on how the Fermi level is smeared. Their plasma energy comes out about 0.8 eV, which is too rough to count as a value, and the plasmon gets none either.", "Up to 8 eV, the mean ε₂ of the transitions between bands has local peaks of 2.2 at 2.5 eV and 0.40 at 6.3 eV. It first reaches 1 at 1.89 eV.", "Between 0.5 and 5 eV, a small sphere of it in water absorbs with its most prominent peak at 2.60 eV, where its cross-section for each volume is 18 μm² per μm³ and ε is 1.7 + 2.0i. The sphere's plasmon needs ε₁ near −3.5 and a small ε₂.", "The remaining notes are on the crystal's structure and ground state.", "r²SCAN puts ytterbium's filled 4f states too high, which often closes a gap. In that functional the crystal's electrons nearly fill whole bands, so the real one may well be a semiconductor.", "Spin–orbit coupling takes the ground state's density of states at the Fermi level from 0.28 to 0.00 per eV per atom."]}, "run_times": {"this_property": ["r²SCAN single point with independent-particle optics (5 atoms, 686 k-points, 34 empty bands): 5.3 min on 4 vCPUs (AMD EPYC)."]}}